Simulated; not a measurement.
{"formula": "Th2Pd2In", "space_group": "P4/mbm", "property": "surface energy and work function", "of": {"face": "(1 0 0)", "terminations": ["In, with Pd at 1.01 Å beneath it as cut", "Pd, with Th at 0.38 Å beneath it as cut"]}, "method": {"name": "r²SCAN on a slab", "program": "dft", "known_error": "In our r²SCAN tests, work functions were 0.2 eV too low on average and up to 0.7 (37 faces of 16 crystals), and five elements' mean surface energies within 21% of measurement; compounds' are untested."}, "notes": ["The surface stress is rough: in our test on one face of a metal, it went from 0.8 to 1.9 N/m with the mesh and the thickness.", "The cut breaks 13.1 Th–In (3.49 Å), 13.1 Th–Pd (3.10 Å), 6.6 Pd–In (3.10 Å) and 3.3 Pd–Pd (2.86 Å) bonds per nm², for the two new faces together.", "The slab's two sides differ, so its energy and stress are their means, and any pair of numbers is in the order of the terminations.", "The slab is bare and stoichiometric. A learned potential (PET-OMat) chose its cut and starting positions, from which r²SCAN relaxed it, with its middle held. A reconstruction may have been missed, and no other thickness was tried.", "The values leave out spin–orbit coupling."], "structure": {"cell": {"a": 7.891, "c": 3.861}, "sites": [["Th", "4g", 0.1759, 0.6759, 0], ["Pd", "4h", 0.3719, 0.8719, 0.5], ["In", "2b", 0, 0, 0.5]], "relaxed_in": "r²SCAN", "starting_structure": "a calculated one from the Open Quantum Materials Database", "slab": {"atoms": 20, "thickness_A": 15.8, "surface_cell": {"a": 3.86, "b": 7.89, "gamma": 90.0}}}, "values": {"mean_surface_energy_J_per_m2": 1.36, "work_function_eV": [4.12, 3.82], "mean_tensile_surface_stress_averaged_over_directions_N_per_m": 1.1, "outer_atoms_move_out_from_slab_middle_A": [{"In": -0.2}, {"Pd": -0.16}]}, "ground_state": {"method": "r²SCAN", "program": "dft", "energy_above_hull_meV_per_atom": 0, "magnetic_order": "none"}, "notes_on_the_results": {"notes": ["Another cut of this face gives 1.36 J/m²."]}, "run_times": {"this_property": ["The learned potential PET-OMat, first guess at the structure, which DFT may not use (10 atoms): 8 s on 4 vCPUs (Intel Xeon).", "The learned potential PET-OMat, screening and relaxations of candidate slabs, 3 runs (at most 112 atoms): from 40 s (1 face) to 3.5 min (10 faces) on 16 vCPUs (AMD EPYC), summing to 5.2 min.", "r²SCAN relaxation in a fixed cell, 5 runs (cell with vacuum): from 62 s (20 atoms, 50 k-points, 6 steps) to 3.0 min (30 atoms, 40 k-points, 5 steps) on 16 vCPUs (AMD EPYC), summing to 8.7 min.", "r²SCAN single point, 9 runs: from 20 s (10 atoms, 882 k-points) to 1.7 min (40 atoms, 56 k-points, cell with vacuum) on 16 vCPUs (AMD EPYC), summing to 7.9 min.", "Together these used 5.8 vCPU-hours.", "These runs were for 5 cuts of its faces together."]}}